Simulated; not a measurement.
{"title": "Electromigration barriers: the Nb adatom on Al3Nb(112)", "crystal": {"formula": "Al3Nb", "structure": "D022", "space group": "I4/mmm (139)", "r²SCAN conventional cell's edges in Å, and its angles": [3.834, 3.834, 8.579, 90.0, 90.0, 90.0]}, "face": "An ideal cut, bare and relaxed, with no search for a reconstruction or segregation. It has Al and Nb outermost. Of the 5 densest lattice planes that were compared, this has the lowest r²SCAN surface energy, as the mean of a cut's two sides.", "method": "Plane-wave PAW DFT, in a periodic slab of 80 atoms, 9.4 Å thick, with its lowest layers held, about 15 Å of vacuum and a dipole correction, at the perfect crystal's lattice at 0 K, with no spin–orbit coupling or zero-point energy. The learned potential PET-MAD proposed the starting structures, and gives none of the values. Structures and vibrations are r²SCAN's, without spin, with 0.25 eV of Gaussian smearing and k-points about 0.19 Å⁻¹ apart. Energies are single points on an interpolated mesh that is twice as fine, extrapolated from 0.15 eV of smearing to none, each with a search for lower electronic and magnetic states at 0.29 Å⁻¹. PBEsol and RPBE take those structures, scaled to their own volumes of the crystal. The smooth cutoff's middle is 360 eV in r²SCAN and 360 eV in the others. The vibrations of form 2 and form 3 were run separately, in 9 minutes on an H100, and aren't among its listed runs.", "lab_check": "This method missed its lab check. The main method differed from 11 measured barriers of a metal's own adatom, on faces of Al, Cu, Ir, Rh and W, by 22% on average (9 too high), and gave no value for 1 more. Our limit for passing is 20%. Vacancies, formation energies and compounds' faces are unchecked.", "our_tests": "In r²SCAN, on pure metals, larger slabs moved 47 defects' easiest barriers on average by 5% of their mean size (0.29 eV at most, and 8 by over 10%), their formation energies by 10% (0.22 eV, and 22), and 39 activation energies by 4% (0.28 eV, and 7). Denser k-points moved barriers and activation energies by under 1% on average, and δD's prefactor by up to twofold. Compounds' faces weren't tested so. A search can miss a lower form or route. ", "about": "As this defect travels it carries 1 Nb atom with it. A migration barrier is the highest saddle of the lowest route found on which the defect advances without end, over the lowest form that has the same atoms, which needn't lie on that route. How much it carries depends on its number too, so the activation energy adds its formation energy, with atoms taken from or given to the bulk. That is an effective energy at 300 °C, with the chemical potentials that the bulk's single defects set at the exact composition. δD is its number per area in equilibrium, with its vibrations' entropy, times its diffusion coefficient and an atom's volume, on a terrace with no steps or thermal expansion. Neither δD nor the activation energy is given where it forms for under 0.15 eV in this slab, since a face with so cheap a defect wouldn't stay as it was cut. Rates are from classical harmonic transition-state theory, with the forms in equilibrium with each other, and are poor for barriers under about 0.15 eV. All methods use r²SCAN's vibrations of all the free atoms, in which any mode under 0.8 THz counts as that, but for a saddle's unstable one. Diffusion is that of a walk on the listed hops. A hop with no prefactor of its own takes that of r²SCAN's limiting one, and a form with no vibrations of its own takes the entropy of r²SCAN's lowest. The walk's count of parallel paths can be threefold off. The temperatures stand for a working chip, an accelerated test and the hottest step in making its wiring, at zero pressure. The current's force isn't calculated here. Lengths are in Å, volumes in Å³, charges in e and moments in μB. Bader charges are rough, and are left out where the program found their basins unstable. In r²SCAN the Nb adatom on (112) rests at 0 K as Nb on Al's site and Al adatom, which is 0.82 eV lower, and its barrier counts from there.", "search": {"about": "The potential tried the extra atom's hops, alone and in exchange with a neighbour. The defect could have at most two further misplaced atoms or empty sites, within about 5 Å, and no deeper than 1.6 Å. It sought no saddle over 7 eV. r²SCAN screened the likely hops by single points, and refined the lowest routes by climbing-image elastic bands.", "on the potential": {"forms": 10, "elastic bands": 107}, "in r²SCAN": {"single points": 15, "relaxations": 7, "elastic bands": 3}}, "supercell": [[10.1489, 5.4228, 0.0], [0.0, 10.8457, 0.0], [0.0, 0.0, 24.0]], "top layers of the clean face, in r²SCAN": {"Al": {"mean Bader charge": 0.09}, "Nb": {"mean Bader charge": -0.45}}, "forms, with energies over each method's lowest": [{"form": 1, "energy, eV": {"r²SCAN": 0.0, "PBEsol": 0.0, "RPBE": 0.0}, "in r²SCAN": {"parts": [{"part": "Nb on Al's site", "site's depth under the top": 0.0, "neighbours": {"Nb": "1 at 2.73, 1 at 2.79, 1 at 2.82", "Al": "2 at 2.78, 1 at 2.80, 1 at 2.82, 2 at 3.05, 1 at 3.21"}, "Bader charge": 0.09}, {"part": "Al adatom", "height over the top": 1.81, "straight beneath": "no atom", "neighbours": {"Al": "1 at 2.57, 1 at 2.85", "Nb": "1 at 2.59, 1 at 3.21"}, "Bader charge": 0.17}], "the parts' distances from each other, from an antisite's lattice site": [3.21], "structure": {"elements, in order": "Al24Nb8Al36Nb13", "positions": [[4.3537, 2.7114, 6.5], [1.8165, 1.3557, 6.5], [1.8165, 4.0671, 6.5], [0.7281, 10.8457, 8.7919], [3.2653, 4.0671, 8.7919], [3.2653, 12.2014, 8.7919], [4.3537, 8.1343, 6.5], [1.8165, 6.7786, 6.5], [1.8165, 9.49, 6.5], [0.7281, 5.4228, 8.7919], [3.2653, 9.49, 8.7919], [3.2653, 6.7786, 8.7919], [9.4281, 8.1343, 6.5], [6.8909, 6.7786, 6.5], [6.8909, 9.49, 6.5], [5.8025, 5.4228, 8.7919], [8.3397, 9.49, 8.7919], [8.3397, 6.7786, 8.7919], [9.4281, 13.5571, 6.5], [6.8909, 12.2014, 6.5], [6.8909, 4.0671, 6.5], [5.8025, 10.8457, 8.7919], [8.3397, 14.9128, 8.7919], [8.3397, 12.2014, 8.7919], [4.3537, 10.8457, 6.5], [0.7281, 2.7114, 8.7919], [4.3537, 5.4228, 6.5], [0.7281, 8.1343, 8.7919], [9.4281, 5.4228, 6.5], [5.8025, 8.1343, 8.7919], [9.4281, 10.8457, 6.5], [5.8025, 13.5571, 8.7919], [2.156, 2.7103, 11.0935], [4.6934, 12.1998, 11.0976], [4.6977, 4.0664, 11.0963], [3.5645, 10.8366, 13.3937], [1.0601, 4.1174, 13.3758], [1.0565, 1.3201, 13.3967], [2.583, 12.1259, 15.8689], [2.7077, 4.0237, 15.7047], [2.1585, 8.1353, 11.1058], [4.7015, 6.7754, 11.1024], [4.6988, 9.4911, 11.1009], [3.6047, 5.4221, 13.3736], [1.0578, 9.4841, 13.4032], [1.0652, 6.8018, 13.4087], [0.0395, 8.1626, 15.8247], [2.5487, 6.7012, 15.7234], [2.5543, 9.5079, 15.6943], [7.2244, 8.1347, 11.1041], [9.7689, 6.779, 11.0934], [9.7667, 9.4925, 11.0889], [8.6352, 5.4105, 13.3771], [6.1323, 9.4884, 13.4191], [6.1455, 6.7752, 13.434], [5.1137, 8.1282, 15.8615], [7.6719, 6.7689, 15.7526], [7.6256, 9.5208, 15.7332], [7.2219, 13.5562, 11.1003], [9.7698, 12.2018, 11.0944], [9.7684, 14.9149, 11.0956], [8.6314, 10.8648, 13.3689], [6.1237, 4.0641, 13.4005], [6.1137, 12.1995, 13.3902], [5.1718, 13.5366, 15.8505], [7.5728, 12.1554, 15.6853], [7.6125, 4.1382, 15.6925], [1.3662, 4.9957, 17.6723], [2.1566, 10.8522, 11.0927], [3.5843, 2.7059, 13.4142], [10.1136, 5.4224, 15.5867], [2.1587, 5.4175, 11.0908], [3.6108, 8.1229, 13.4064], [10.0726, 10.9068, 15.5769], [7.2319, 5.4219, 11.0848], [8.6895, 8.1345, 13.3949], [5.0471, 5.4199, 15.6046], [7.2308, 10.8458, 11.0796], [8.6631, 13.5627, 13.394], [5.0308, 10.8338, 15.5761], [0.221, 2.7747, 15.6576]]}}}, {"form": 2, "energy, eV": {"r²SCAN": 0.04, "PBEsol": 0.02, "RPBE": 0.01}, "in r²SCAN": {"parts": [{"part": "Nb on Al's site", "site's depth under the top": 0.0}, {"part": "Al adatom", "height over the top": 1.95, "straight beneath": "no atom", "neighbours": {"Nb": "1 at 2.57, 1 at 2.85", "Al": "1 at 2.82"}, "moment": 0.33}], "the parts' distances from each other, from an antisite's lattice site": [2.72], "its vibrations' entropy over form 1's, in k": 1.2, "its share of these defects at 300 °C": 0.57}}, {"form": 3, "energy, eV": {"r²SCAN": 0.08, "PBEsol": 0.07, "RPBE": 0.07}, "in r²SCAN": {"parts": [{"part": "Nb on Al's site", "site's depth under the top": 0.2}, {"part": "Al adatom", "height over the top": 1.87, "straight beneath": "no atom", "neighbours": {"Nb": "1 at 2.64, 1 at 2.73", "Al": "1 at 2.66"}}], "the parts' distances from each other, from an antisite's lattice site": [2.76], "its vibrations' entropy over form 1's, in k": 0.0, "its share of these defects at 300 °C": 0.07}}, {"form": 4, "energy, eV": {"r²SCAN": 0.17, "PBEsol": 0.15, "RPBE": 0.14}, "in r²SCAN": {"parts": [{"part": "Nb on Al's site", "site's depth under the top": 0.2}, {"part": "Al adatom", "height over the top": 1.97, "straight beneath": "Al, 4.4 down", "neighbours": {"Nb": "1 at 2.62, 1 at 2.73", "Al": "1 at 2.75"}}], "the parts' distances from each other, from an antisite's lattice site": [2.78]}}, {"form": 5, "energy, eV": {"r²SCAN": 0.82, "PBEsol": 0.84, "RPBE": 0.72}, "in r²SCAN": {"parts": [{"part": "Nb adatom", "height over the top": 1.6, "straight beneath": "Al, 8.7 down", "neighbours": {"Nb": "1 at 2.35", "Al": "2 at 2.68"}}]}}, {"form": 6, "energy, eV": {"r²SCAN": 0.94, "PBEsol": 0.97, "RPBE": 0.83}, "in r²SCAN": {"parts": [{"part": "Nb adatom", "height over the top": 1.67, "straight beneath": "Al, 4.2 down", "neighbours": {"Nb": "1 at 2.32", "Al": "2 at 2.70"}, "moment": 1.16}]}}, {"form": 7, "energy, eV": {"r²SCAN": 1.17, "PBEsol": 1.27, "RPBE": 1.14}, "in r²SCAN": {"parts": [{"part": "Nb adatom", "height over the top": 1.22, "straight beneath": "Al, 10.6 down", "neighbours": {"Al": "1 at 2.46, 2 at 2.66", "Nb": "2 at 2.97"}, "moment": 0.61}], "dumbbell": "Nb and Al share Al's site, 2.46 Å apart.", "other atoms far off any site, with that distance": [["Al", 1.0]]}}], "hops, with energies likewise": [{"hop": 1, "from form": 6, "to form": 5, "moves": ["Nb goes 2.34 Å"], "saddle, eV": {"r²SCAN": 1.35, "PBEsol": 1.37, "RPBE": 1.25}, "r²SCAN Vineyard prefactor from form 1, THz": 5.0}, {"hop": 2, "from form": 7, "to form": 6, "moves": ["Nb goes 2.77 Å", "Al goes 1.08 Å, from off the sites to Al's site"], "saddle, eV": {"r²SCAN": 1.43, "PBEsol": 1.56, "RPBE": 1.38}, "r²SCAN Vineyard prefactor from form 1, THz": 1.6}, {"hop": 3, "from form": 5, "to form": 6, "moves": ["Nb goes 2.74 Å"], "saddle, eV": {"r²SCAN": 1.36, "PBEsol": 1.59, "RPBE": 1.37}, "r²SCAN Vineyard prefactor from form 1, THz": 5.6}], "directions": {"along [11-1]": {"the hops in one period of r²SCAN's route, each in some orientation and sense": [3, 1], "limiting hop": {"r²SCAN": 3, "PBEsol": 3, "RPBE": 3}, "migration barrier, eV": {"r²SCAN": 1.36, "PBEsol": 1.59, "RPBE": 1.37, "spread": "0.23 eV, or 16% of their mean size"}, "form 1 isn't on this route, whose barrier from its own lowest form is, in eV": {"r²SCAN": 0.54, "PBEsol": 0.75, "RPBE": 0.65}, "activation energy, with its formation, eV": {"r²SCAN": 3.69, "PBEsol": 3.78, "RPBE": 3.4, "spread": "0.38 eV, or 11% of their mean size"}, "rates": {"r²SCAN unstable mode, i THz": 1.8, "r²SCAN Vineyard prefactor from form 1, in the fixed cell, THz": 5.6, "modes too soft to be harmonic, which count as 0.8 THz, with a slightly unstable one negative": [0.3], "log10 of the passages over one such saddle each way, per second, over the number of defects in the lowest form": {"100 °C": {"r²SCAN": -5.6, "PBEsol": -8.7, "RPBE": -5.8, "spread": 3.1}, "300 °C": {"r²SCAN": 0.8, "PBEsol": -1.2, "RPBE": 0.7, "spread": 2.0}, "400 °C": {"r²SCAN": 2.6, "PBEsol": 0.9, "RPBE": 2.5, "spread": 1.7}}}, "log10 of the defect's own diffusion coefficient at 300 °C, in cm²/s": {"r²SCAN": -14.8, "PBEsol": -16.7, "RPBE": -14.9}, "log10 of δD, in cm³/s": {"100 °C": {"r²SCAN": -58.9, "PBEsol": -59.9, "RPBE": -54.7, "spread": 5.2}, "300 °C": {"r²SCAN": -41.5, "PBEsol": -42.1, "RPBE": -38.8, "spread": 3.3}, "400 °C": {"r²SCAN": -36.7, "PBEsol": -37.2, "RPBE": -34.3, "spread": 2.9}}, "limiting saddle, in r²SCAN": {"moving atoms": [{"element": "Nb", "off the straight line": 0.07, "neighbours": {"Al": "1 at 2.49, 1 at 2.52", "Nb": "1 at 2.77, 1 at 3.20"}, "moment": 1.74}], "structure": {"elements, in order": "Al24Nb8Al36Nb13", "positions": [[4.3537, 2.7114, 6.5], [1.8165, 1.3557, 6.5], [1.8165, 4.0671, 6.5], [0.7281, 10.8457, 8.7919], [3.2653, 4.0671, 8.7919], [3.2653, 12.2014, 8.7919], [4.3537, 8.1343, 6.5], [1.8165, 6.7786, 6.5], [1.8165, 9.49, 6.5], [0.7281, 5.4228, 8.7919], [3.2653, 9.49, 8.7919], [3.2653, 6.7786, 8.7919], [9.4281, 8.1343, 6.5], [6.8909, 6.7786, 6.5], [6.8909, 9.49, 6.5], [5.8025, 5.4228, 8.7919], [8.3397, 9.49, 8.7919], [8.3397, 6.7786, 8.7919], [9.4281, 13.5571, 6.5], [6.8909, 12.2014, 6.5], [6.8909, 4.0671, 6.5], [5.8025, 10.8457, 8.7919], [8.3397, 14.9128, 8.7919], [8.3397, 12.2014, 8.7919], [4.3537, 10.8457, 6.5], [0.7281, 2.7114, 8.7919], [4.3537, 5.4228, 6.5], [0.7281, 8.1343, 8.7919], [9.4281, 5.4228, 6.5], [5.8025, 8.1343, 8.7919], [9.4281, 10.8457, 6.5], [5.8025, 13.5571, 8.7919], [2.1505, 2.7162, 11.0954], [4.7059, 12.199, 11.085], [4.7024, 4.0712, 11.0953], [3.6186, 10.845, 13.3122], [1.0475, 4.0655, 13.4221], [1.0222, 1.3486, 13.3483], [-0.0639, 2.7407, 15.928], [2.4885, 12.2965, 15.4951], [2.5402, 4.1372, 15.7059], [2.1505, 8.1292, 11.091], [4.7034, 6.7735, 11.0937], [4.707, 9.4931, 11.0836], [3.5864, 5.4224, 13.3804], [1.0146, 9.5014, 13.3328], [1.0507, 6.7849, 13.4279], [-0.0667, 8.106, 15.9447], [2.5438, 6.7112, 15.7206], [2.4848, 9.3748, 15.4524], [7.2257, 8.1324, 11.113], [9.7576, 6.7757, 11.0857], [9.7702, 9.4965, 11.1044], [8.6617, 5.4239, 13.4379], [6.1276, 9.4755, 13.422], [6.137, 6.7718, 13.4252], [5.0715, 8.1347, 15.9126], [7.6183, 6.7355, 15.7371], [7.5918, 9.5358, 15.7464], [7.2252, 13.5588, 11.1136], [9.771, 12.1949, 11.1061], [9.7544, 14.9156, 11.0806], [8.6274, 10.8461, 13.4038], [6.1371, 4.0745, 13.4244], [6.128, 12.2137, 13.4214], [5.0955, 13.5631, 15.8952], [7.5947, 12.1548, 15.7497], [7.6226, 4.1162, 15.7363], [2.1577, 10.8459, 11.0674], [3.6028, 2.7077, 13.3868], [10.2431, 5.4208, 15.6799], [2.1584, 5.4227, 11.0882], [3.6065, 8.1342, 13.3735], [10.0811, 10.8469, 15.6111], [7.2385, 5.4224, 11.0941], [8.6627, 8.138, 13.4179], [5.0303, 5.4255, 15.6074], [7.2329, 10.8461, 11.0969], [8.6621, 13.5543, 13.4197], [4.8295, 10.8457, 15.6881], [2.7302, -0.0683, 17.4966]]}}}, "across [11-1]": {"the hops in one period of r²SCAN's route, each in some orientation and sense": [2, 2], "limiting hop": {"r²SCAN": 2, "PBEsol": 2, "RPBE": 2}, "migration barrier, eV": {"r²SCAN": 1.43, "PBEsol": 1.56, "RPBE": 1.38, "spread": "0.17 eV, or 12% of their mean size"}, "form 1 isn't on this route, whose barrier from its own lowest form is, in eV": {"r²SCAN": 0.49, "PBEsol": 0.59, "RPBE": 0.56}, "each method's limiting saddle over the plain Nb adatom on (112), eV": {"r²SCAN": 0.62, "PBEsol": 0.71, "RPBE": 0.66}, "activation energy, with its formation, eV": {"r²SCAN": 3.76, "PBEsol": 3.75, "RPBE": 3.41, "spread": "0.35 eV, or 10% of their mean size"}, "rates": {"r²SCAN unstable mode, i THz": 1.8, "r²SCAN Vineyard prefactor from form 1, in the fixed cell, THz": 1.6, "log10 of the passages over one such saddle each way, per second, over the number of defects in the lowest form": {"100 °C": {"r²SCAN": -7.1, "PBEsol": -8.8, "RPBE": -6.5, "spread": 2.3}, "300 °C": {"r²SCAN": -0.4, "PBEsol": -1.5, "RPBE": 0.0, "spread": 1.5}, "400 °C": {"r²SCAN": 1.5, "PBEsol": 0.6, "RPBE": 1.8, "spread": 1.2}}}, "log10 of the defect's own diffusion coefficient at 300 °C, in cm²/s": {"r²SCAN": -16.0, "PBEsol": -17.2, "RPBE": -15.7}, "log10 of δD, in cm³/s": {"100 °C": {"r²SCAN": -60.4, "PBEsol": -60.3, "RPBE": -55.7, "spread": 4.7}, "300 °C": {"r²SCAN": -42.7, "PBEsol": -42.6, "RPBE": -39.6, "spread": 3.1}, "400 °C": {"r²SCAN": -37.8, "PBEsol": -37.7, "RPBE": -35.2, "spread": 2.6}}, "limiting saddle, in r²SCAN": {"moving atoms": [{"element": "Nb", "off the straight line": 0.26, "neighbours": {"Al": "1 at 2.51, 1 at 2.63, 1 at 3.16", "Nb": "1 at 2.53"}, "moment": 1.08}, {"element": "Al", "off the straight line": 0.1, "neighbours": {"Nb": "1 at 2.63, 1 at 2.68, 1 at 2.69, 1 at 2.89", "Al": "1 at 2.63, 1 at 2.70, 1 at 2.73, 1 at 2.78, 1 at 3.12"}}], "structure": {"elements, in order": "Al24Nb8Al36Nb13", "positions": [[4.3537, 2.7114, 6.5], [1.8165, 1.3557, 6.5], [1.8165, 4.0671, 6.5], [0.7281, 10.8457, 8.7919], [3.2653, 4.0671, 8.7919], [3.2653, 12.2014, 8.7919], [4.3537, 8.1343, 6.5], [1.8165, 6.7786, 6.5], [1.8165, 9.49, 6.5], [0.7281, 5.4228, 8.7919], [3.2653, 9.49, 8.7919], [3.2653, 6.7786, 8.7919], [9.4281, 8.1343, 6.5], [6.8909, 6.7786, 6.5], [6.8909, 9.49, 6.5], [5.8025, 5.4228, 8.7919], [8.3397, 9.49, 8.7919], [8.3397, 6.7786, 8.7919], [9.4281, 13.5571, 6.5], [6.8909, 12.2014, 6.5], [6.8909, 4.0671, 6.5], [5.8025, 10.8457, 8.7919], [8.3397, 14.9128, 8.7919], [8.3397, 12.2014, 8.7919], [4.3537, 10.8457, 6.5], [0.7281, 2.7114, 8.7919], [4.3537, 5.4228, 6.5], [0.7281, 8.1343, 8.7919], [9.4281, 5.4228, 6.5], [5.8025, 8.1343, 8.7919], [9.4281, 10.8457, 6.5], [5.8025, 13.5571, 8.7919], [2.1598, 2.7109, 11.1014], [4.6963, 12.2003, 11.0884], [4.6937, 4.065, 11.0979], [3.5666, 10.831, 13.3476], [1.0735, 4.0399, 13.4738], [0.98, 1.3394, 13.2887], [-0.1209, 2.7239, 15.902], [2.2771, 12.1884, 15.4637], [2.5765, 4.0057, 15.8512], [2.157, 8.1292, 11.1151], [4.6897, 6.7709, 11.1073], [4.6928, 9.4895, 11.0974], [3.5638, 5.4111, 13.4307], [1.0589, 9.4823, 13.425], [1.0587, 6.7639, 13.4215], [0.0479, 8.1325, 15.8705], [2.5398, 6.696, 15.7364], [2.5256, 9.5753, 15.8011], [7.2135, 8.1375, 11.1064], [9.7472, 6.7803, 11.0524], [9.7835, 9.4956, 11.112], [8.6316, 5.4293, 13.3592], [6.1298, 9.4826, 13.4137], [6.1134, 6.7892, 13.4171], [5.1015, 8.1728, 15.8688], [7.5922, 6.7496, 15.6874], [7.6062, 9.5524, 15.7188], [7.2418, 13.5622, 11.088], [9.7809, 12.1976, 11.1014], [9.7784, 14.9156, 11.0981], [8.6542, 10.8478, 13.3854], [6.1493, 4.1079, 13.3767], [6.1716, 12.2245, 13.3679], [5.4355, 13.6258, 15.6587], [7.7011, 12.1528, 15.7298], [7.6947, 4.1336, 15.7054], [2.1548, 10.8431, 11.0707], [3.6245, 2.6974, 13.4031], [10.064, 5.4366, 15.565], [2.1665, 5.4173, 11.1011], [3.5928, 8.1324, 13.4349], [10.0975, 10.8311, 15.6066], [7.2262, 5.4251, 11.0776], [8.651, 8.1429, 13.3872], [5.0408, 5.427, 15.6392], [7.2321, 10.8494, 11.0934], [8.6926, 13.5623, 13.3871], [4.9523, 10.98, 15.6045], [3.868, 1.5649, 17.3909]]}}}}, "for reference, copper's adatom on (111), calculated alike": {"migration barrier, eV": {"r²SCAN": 0.05, "PBEsol": 0.05, "RPBE": 0.05}, "activation energy, with its formation, eV": {"r²SCAN": 0.94, "PBEsol": 0.99, "RPBE": 0.75}}, "doubts": ["Some of these results are doubtful; see the notes after them."], "notes_on_the_results": {"doubts": ["The search found other magnetic states, lower by up to 0.24 eV in r²SCAN, 0.04 eV in PBEsol and 0.09 eV in RPBE. Their energies are used, but their structures weren't relaxed again. r²SCAN tends to overstate metals' magnetism."]}, "run_times": ["r²SCAN relaxation of the crystal, and its stresses in each functional, in the DFT code (4 atoms): 45 s on 16 vCPUs (AMD EPYC).", "r²SCAN relaxation of the clean face in the DFT code (20 atoms): 10 s on 16 vCPUs (AMD EPYC).", "r²SCAN relaxation (80 atoms): 24 s on 16 vCPUs (AMD EPYC).", "r²SCAN single point, with a search for lower electronic states, in the DFT code (80 atoms): 789 s on 16 vCPUs (AMD EPYC).", "PBEsol single point, with a search for lower electronic states, in the DFT code (80 atoms): 116 s on 16 vCPUs (Intel Xeon).", "RPBE single point, with a search for lower electronic states, in the DFT code (80 atoms): 127 s on 16 vCPUs (AMD EPYC).", "r²SCAN vibrations in the DFT code, 5 runs (80 to 81 atoms): 46 to 219 s each on one H200.", "search for forms and paths on a learned potential (81 atoms): 482 s on 16 vCPUs (Intel Xeon).", "r²SCAN single points on proposed structures in the DFT code, 3 runs (81 atoms): 78 to 145 s each on 16 vCPUs (AMD EPYC).", "r²SCAN relaxation, 7 runs (81 atoms): 9 to 14 s each on one H200.", "r²SCAN climbing-image elastic band in the DFT code, 3 runs (81 atoms): 23 to 28 s each on one H200.", "r²SCAN single point, with a search for lower electronic states, in the DFT code, 10 runs (81 atoms): 20 to 46 s each on one H200.", "PBEsol single point, with a search for lower electronic states, in the DFT code, 10 runs (81 atoms): 12 to 24 s each on one H200.", "RPBE single point, with a search for lower electronic states, in the DFT code, 10 runs (81 atoms): 12 to 28 s each on one H200."]}